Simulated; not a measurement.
{"formula": "NaBiCu2F8", "space_group": "I422", "property": "lattice thermal conductivity", "of": {"temperature_K": 300}, "method": {"name": "the phonons' Boltzmann equation with three-phonon, four-phonon and isotope scattering but none by spins, and wave-like tunnelling between branches, on forces from r²SCAN", "program": "The DFT code, phono3py 4.13 and FourPhonon 1.3, with our own scripts for the force constants", "known_error": "In our test of r²SCAN near 300 K on 7 crystals with such strongly damped phonons, it was typically a factor of 1.4 from the measured value, and mostly too low. None of those was a metal or a magnet, or held hydrogen."}, "notes": ["The crystal is taken as perfectly ordered, and any mixing of its elements on one kind of site, as in a solid solution, would usually lower the conductivity, and greatly if their masses differ widely.", "The conductivity is a mean over directions, for the perfect lattice as it is at 0 K, whether or not that survives to this temperature.", "The force constants were fitted to the forces in 58 randomly displaced supercells, with Born charges found by perturbation theory with PBEsol+U, on the crystal as relaxed in that, with a U of 7 eV on Cu.", "The forces are those of the antiferromagnetic state that was calculated, at 0 K. Heat that the spins carry is left out, and so is their scattering of phonons. That scattering would lower the lattice's part, above all where the spins are disordered. In our test at 300 K, MnF₂, MnO and MnTe, and NiO and Fe₂O₃ with a U, came out at 0.7 to 1.4 times their measured conductivities, but Cr₂O₃ at 3.4 times.", "The strongest bonds set the cubic forces' share, which says little of a loosely held atom.", "The carriers' medians are weighted by the heat that each mode carries, and that of the free path needn't be the product of the other two. These medians follow whichever modes still carry the heat, so more scattering can raise them.", "Branches are counted from the lowest at each wavevector.", "The phonons' mesh has 810 wavevectors, and a listed mode's share of the heat is that of all its equivalent wavevectors together. The modes nearest Γ also stand for the longer waves that the mesh misses, so their shares, and those of the lowest frequencies, depend on the mesh. The four-phonon rates are sampled at random, so the lifetime and share of a mode that is scattered mostly that way can be far off.", "Tunnelling between branches is in the conductivity, and is left out of the shares of the heat and of the medians.", "The heat capacity and the diffusivity too are the vibrations' alone.", "Wavevectors q are in the reciprocal axes of the conventional cell.", "The vibrations are calculated without spin–orbit coupling, which can shift them with such heavy atoms.", "The remaining notes are on the crystal's structure and ground state.", "r²SCAN can choose the wrong magnetic order, or give one to a crystal that really has none."], "caution": "Some of these results are doubtful; see the notes after them.", "values": {"conductivity_W_per_m_K": 1.4, "conductivity_by_axis_W_per_m_K": {"a": 1.4, "b": 1.4, "c": 1.4}, "isotopically_pure_conductivity_W_per_m_K": 1.4, "conductivity_in_100_nm_grains_W_per_m_K": 1.3, "frequency_below_which_heat_is_carried_in_100_nm_grains_cm-1": {"50%": 47, "90%": 226}, "percent_of_heat_by_the_lowest_three_branches_in_100_nm_grains": 72, "lattice_thermal_diffusivity_mm2_per_s": 0.5, "isochoric_heat_capacity_MJ_per_m3_K": 2.83, "heat_carriers": {"median_free_path_nm": 8.1, "median_speed_km_per_s": 2.0, "median_lifetime_ps": 4.0, "percent_of_heat_capacity_that_carries_half_the_heat": 0.81}, "frequency_below_which_heat_is_carried_cm-1": {"50%": 44, "90%": 195}, "percent_of_heat_by_frequency_cm-1": {"0 to 50": 59, "50 to 100": 23, "100 to 150": 7, "150 to 200": 2, "200 to 250": 3, "250 to 300": 2, "over 300": 4}, "percent_of_heat_by_branch": {"1": 19, "2": 36, "3": 20, "4": 3, "5": 2, "6": 2, "7 to 36": 18}, "modes_that_carry_the_most_heat": [{"branch": 2, "at": "q = (1/9, 0, 1/5)", "equivalent_wavevectors": 8, "frequency_cm-1": 22, "speed_km_per_s": 2.4, "lifetime_ps": 24, "percent_of_heat": 5.8}, {"branch": 3, "at": "q = (1/9, 0, 0)", "equivalent_wavevectors": 4, "frequency_cm-1": 28, "speed_km_per_s": 3.9, "lifetime_ps": 10, "percent_of_heat": 4.1}, {"branch": 3, "at": "q = (0, 0, 1/5)", "equivalent_wavevectors": 2, "frequency_cm-1": 33, "speed_km_per_s": 5.0, "lifetime_ps": 12, "percent_of_heat": 3.7}, {"branch": 3, "at": "q = (1/9, 0, 1/5)", "equivalent_wavevectors": 8, "frequency_cm-1": 40, "speed_km_per_s": 4.0, "lifetime_ps": 5.0, "percent_of_heat": 3.3}, {"branch": 1, "at": "q = (1/9, 0, 0)", "equivalent_wavevectors": 4, "frequency_cm-1": 14, "speed_km_per_s": 2.1, "lifetime_ps": 26, "percent_of_heat": 3.1}, {"branch": 2, "at": "q = (1/9, 1/9, 1/5)", "equivalent_wavevectors": 8, "frequency_cm-1": 28, "speed_km_per_s": 2.3, "lifetime_ps": 14, "percent_of_heat": 2.8}, {"branch": 2, "at": "q = (1/9, 0, 0)", "equivalent_wavevectors": 4, "frequency_cm-1": 16, "speed_km_per_s": 2.3, "lifetime_ps": 21, "percent_of_heat": 2.8}, {"branch": 2, "at": "q = (1/9, 1/9, 0)", "equivalent_wavevectors": 4, "frequency_cm-1": 22, "speed_km_per_s": 2.3, "lifetime_ps": 22, "percent_of_heat": 2.5}], "heat_capacity_weighted_anharmonic_linewidth_percent_of_frequency": 6.3, "cubic_forces_at_classical_thermal_displacements_percent_of_harmonic": 22, "four_phonon_percent_of_heat_carrying_phonons_scattering": 19, "tunnelling_percent_of_conductivity": 30}, "structure": {"cell": {"a": 5.432, "c": 10.415}, "sites": [["Na", "2a", 0, 0, 0], ["Bi", "2b", 0, 0, 0.5], ["Cu", "4d", 0, 0.5, 0.25], ["F", "16k", 0.1737, 0.3185, 0.6239]], "relaxed_in": "r²SCAN", "starting_structure": "a calculated one, made by putting other elements into a structure from the Materials Project or the Crystallography Open Database and relaxing it with the learned potential PET-OMat"}, "ground_state": {"method": "r²SCAN", "program": "dft", "energy_above_hull_meV_per_atom": 0, "magnetic_order": "antiferromagnetic"}, "notes_on_the_results": {"notes": ["The conductivity would be 19% higher without four-phonon scattering, and unchanged in the relaxation-time approximation.", "Our own correction for the longest sound waves, which phono3py's mesh samples poorly, gives 9% of the conductivity.", "The grains' walls are taken to scatter every phonon. The conductivity in grains includes 0.43 W/(m K) of tunnelling, which was calculated again with the walls' scattering added to the modes' widths.", "Tunnelling isn't calculated again for the mean values without four-phonon scattering and with one isotope of each element, but is held at 0.43 W/(m K).", "By the fitted force constants, the lowest optical mode at Γ is 70 cm⁻¹, with 91% of its kinetic energy on F; and the lowest mode of the waves that double the cell, at the zone-boundary point q = (0, 0, 1), is 21 cm⁻¹, moving the atoms mostly perpendicular to c, with 58% of its kinetic energy on F and 35% on Bi. Under 40 cm⁻¹ the fit can be off by tens of cm⁻¹, and can hide a weak instability. A mode can be low because its atoms are heavy, so these shares needn't show which atom is held most loosely.", "At 300 K its phonons are strongly damped. Heat then also shifts their frequencies, which is left out, and can change the value by a third or more.", "A separate calculation of its harmonic spectrum, by frozen waves, found no imaginary mode at its own wavevectors.", "The remaining notes are on the crystal's structure and ground state.", "Without a U, the gap in r²SCAN of a compound with moments on an open d shell can be several times too narrow."]}, "run_times": {"this_property": ["Drawing of randomly displaced supercells: 2 s on 4 vCPUs (Intel Xeon).", "r²SCAN single point, 62 runs (spin-polarised): from 11 s (72 atoms, 2 k-points) to 2.8 min (120 atoms, 6 k-points) on 16 vCPUs (Intel Xeon), summing to 43 min.", "PBEsol+U single point, 5 runs (24 atoms, spin-polarised): from 16 s (16 k-points, light settings) to 45 s (128 k-points) on 4 vCPUs (Intel Xeon), summing to 2.1 min.", "PBEsol+U search for the lowest filling of the orbitals, 2 runs (24 atoms, 8 k-points, spin-polarised, light settings): 12 to 26 s each on 4 vCPUs (Intel Xeon).", "PBEsol+U relaxation (24 atoms, 36 k-points, spin-polarised, 6 steps): 16 s on 16 vCPUs (Intel Xeon).", "PBEsol+U single point with band energies, 2 runs (24 atoms, 128 k-points, spin-polarised): 26 s (bands at 19 k-points) and 35 s (bands at 43 k-points) on 16 vCPUs (Intel Xeon).", "PBEsol+U DFPT permittivity and Born charges with their ground state (24 atoms, 75 k-points, further k-points of its own for the field's response, spin-polarised): 40 s on 16 vCPUs (Intel Xeon).", "phono3py and FourPhonon, phonon Boltzmann transport with three-phonon scattering and randomly sampled four-phonon processes, after a fit of force constants to given forces (12 atoms, 810 three-phonon q-points): 3.8 min on 16 vCPUs (AMD EPYC).", "Together these used 13 vCPU-hours."]}}